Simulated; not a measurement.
{"formula": "C12H16Cu2N8", "space_group": "Fdd2", "property": "effective masses", "method": {"name": "r²SCAN+rVV10 without spin–orbit coupling or phonons, as the bare bands' conductivity masses, averaged over each edge's carriers at 300 K", "program": "The DFT code and BoltzTraP2 26.3.1"}, "notes": ["A carrier's mass is the harmonic mean over directions.", "The distance to the next band is the least at one k-point, among the states within 0.1 eV of the edge.", "Values are capped at 50 mₑ. A heavier mass is only rough, and the interpolation's noise can make it far too light.", "Coordinates of k are in the reciprocal axes of the conventional cell.", "The remaining notes are on the crystal's structure and ground state.", "The gap in r²SCAN+rVV10 is typically 20 to 30% too narrow, by our tests."], "caution": "Some of these results are doubtful; see the notes after them.", "values": {"electron_mass_mₑ": 7.1, "electron_masses_by_direction_mₑ": {"along a": 4.0, "along c": 7.0, "along b": 36}, "electron_density_of_states_mass_mₑ": 8.3, "effective_density_of_conduction_states_at_300_K_per_cm3": 6e+20, "conduction_bottom_at": "zone-boundary point k = (0, 1, 0)", "distance_to_the_next_conduction_band_eV": 0.0, "hole_mass_mₑ": 6.4, "hole_masses_by_direction_mₑ": {"along a": 2.7, "along c": 11, "along b": "over 50"}, "hole_density_of_states_mass_mₑ": 16, "effective_density_of_valence_states_at_300_K_per_cm3": 1.6e+21, "valence_top_at": "near k = (0.33, 1, 0.41)", "distance_to_the_next_valence_band_eV": 0.0}, "structure": {"cell": {"a": 15.59, "b": 24.764, "c": 7.588}, "sites": [["Cu", "16b", 0.0838, 0.1706, 0.012], ["C", "16b", 0.0033, 0.2553, 0.7886], ["C", "16b", 0.0149, 0.4233, 0.8045], ["C", "16b", 0.0391, 0.4814, 0.7633], ["C", "16b", 0.0626, 0.3915, 0.3266], ["C", "16b", 0.0905, 0.3858, 0.7791], ["C", "16b", 0.107, 0.2938, 0.9155], ["N", "16b", 0.0008, 0.3053, 0.7281], ["N", "16b", 0.0008, 0.3691, 0.375], ["N", "16b", 0.0678, 0.2462, 0.9036], ["N", "16b", 0.0676, 0.3296, 0.8112], ["H", "16b", 0.0075, 0.0795, 0.441], ["H", "16b", 0.0376, 0.0894, 0.218], ["H", "16b", 0.0416, 0.2756, 0.2498], ["H", "16b", 0.0707, 0.4833, 0.6345], ["H", "16b", 0.086, 0.4955, 0.8603], ["H", "16b", 0.0879, 0.0541, 0.7455], ["H", "16b", 0.1146, 0.389, 0.6444], ["H", "16b", 0.1076, 0.145, 0.6213]], "relaxed_in": "r²SCAN+rVV10", "starting_structure": "a measured one from the Crystallography Open Database"}, "ground_state": {"method": "r²SCAN+rVV10", "program": "dft", "energy_above_hull_meV_per_atom": 201, "magnetic_order": "none"}, "notes_on_the_results": {"notes": ["Two bands meet at the conduction bottom, to within 5 meV.", "Holes, whose edge lies at a point near k = (0.33, 1, 0.41): 2.74 mₑ along a, 11.1 along c and 77 along b, with a harmonic mean of 6.40. Their density-of-states mass, with all bands and valleys, is 15.8 mₑ. At the edge's own wavevector, the next band lies 0.08 eV lower. Among the states within 0.1 eV of the edge, that vertical distance falls to zero.", "The remaining notes are on the crystal's structure and ground state.", "Its volume ends 6% smaller than in the measured structure from which it began."], "on_the_method": {"known_error": "We have no test on bands as narrow as its electrons' and holes', whose masses depend strongly on the functional, and whose real carriers often hop as small polarons."}}, "run_times": {"this_property": ["r²SCAN+rVV10 single point with band energies, 6 runs (76 atoms, 12 k-points): from 9 s (bands at 2 k-points) to 4.5 min (bands at 320 k-points) on 16 vCPUs (AMD EPYC), summing to 12 min.", "BoltzTraP2, band interpolation and Boltzmann transport (76 atoms, 13 bands, 372 irreducible k-points): 4 s on 4 vCPUs (AMD EPYC).", "Together these used 3.2 vCPU-hours."]}}